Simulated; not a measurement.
{"formula": "Ba2ZnSbSe5", "space_group": "Cmc2_1", "property": "orbital make-up of the electronic states", "method": {"name": "r²SCAN+rVV10, with Löwdin's projections of the states", "program": "our DFT code", "known_error": "In our tests on 61 crystals, our DFT code and VASP agreed within 0.05 eV on a centre and 1 point on a share nine times in ten, but another choice of orbitals often changes a share by 10 to 60% of itself, and typically moves a centre by 0.1 eV, or by 0.3 for an early metal's d and 0.7 for a metal's p."}, "notes": ["Our DFT code projects the states on free atoms' orbitals, made orthogonal by Löwdin's method, and our own script averages over energy, so counts and shares are approximate.", "A shell's centre is the mean energy of the middle 80% of its filled states, over all its element's atoms, and its marks are the means around their 10% and 90% points. Its count includes its share of the bonds, so a formally empty shell has one too.", "In our tests against measurement (in arXiv:1505.05245 and arXiv:2007.11150), r²SCAN put the d states of Zn and Cd 1.6 to 3.2 eV too high.", "Energies are from the Fermi level, and states are counted down to −17 eV. A shell may have gaps between its marks, so its centre is a mean and needn't be a level. Weight in a distant band can pull a mark far out, and the centre too.", "Densities of states are of both spins, and are converged to about 5%, except beside narrow peaks and in dips. Those at the Fermi level are averaged over about 0.1 eV, so beside a steep edge they take in its tail.", "The rest of the states lies in shells that aren't named, such as most elements' outer s, or in no orbital, as between the atoms. Most metals' empty p shells aren't projected on, so their neighbours' counts and shares take in part of that weight.", "The empty d shell of Ba is projected on for the shares, and not for the counts.", "The d shell of Ba is wide enough to take in part of the neighbours' states, so its weight at the Fermi level can be too high.", "These states are calculated without spin–orbit coupling, which would split Ba 5p, Sb 5p and Se 4p."], "values": {"filled_shells": {"Ba 5p": {"electrons_per_atom": 6.0, "centre_eV": -12.39, "lower_mark_eV": -13.2, "upper_mark_eV": -11.4}, "Zn 3d": {"electrons_per_atom": 10.0, "centre_eV": -6.36, "lower_mark_eV": -6.5, "upper_mark_eV": -6.2}, "Sb 5s": {"electrons_per_atom": 1.8, "centre_eV": -9.04, "lower_mark_eV": -13.5, "upper_mark_eV": -2.8}, "Sb 5p": {"electrons_per_atom": 2.5, "centre_eV": null, "lower_mark_eV": null, "upper_mark_eV": -2.6}, "Se 4p": {"electrons_per_atom": 5.0, "centre_eV": -1.95, "lower_mark_eV": -4.6, "upper_mark_eV": -0.7}}, "states_at_the_fermi_level_per_eV_per_atom": 0.36, "mean_states_per_eV_per_atom_in_ranges_from_the_fermi_level": {"−1.5 to 0 eV": 0.87, "−0.3 to 0 eV": 0.38, "0 to 0.3 eV": 0.3, "0 to 1.5 eV": 0.078}, "shares_at_the_fermi_level_percent": {"Se 4p": 71, "Sb 5s": 17, "Ba 5d": 6, "Sb 5p": 1, "the rest": 4}, "states_at_the_fermi_level_per_eV_per_atom_of_its_element": {"Ba 5d": 0.098, "Zn 3d": 0.013, "Sb 5s": 0.56, "Sb 5p": 0.042, "Se 4p": 0.46}}, "structure": {"cell": {"a": 4.264, "b": 18.954, "c": 12.689}, "sites": [["Ba", "4a", 0, 0.107, 0], ["Ba", "4a", 0, 0.1237, 0.3844], ["Zn", "4a", 0, 0.435, 0.2482], ["Sb", "4a", 0, 0.2158, 0.6703], ["Se", "4a", 0, 0.0645, 0.648], ["Se", "4a", 0, 0.2786, 0.0265], ["Se", "4a", 0, 0.3014, 0.3172], ["Se", "4a", 0, 0.3554, 0.6898], ["Se", "4a", 0, 0.5003, 0.4086]], "relaxed_in": "r²SCAN+rVV10", "starting_structure": "a calculated one from the Alexandria database"}, "ground_state": {"method": "r²SCAN+rVV10", "program": "our DFT code", "energy_above_hull_meV_per_atom": 68, "magnetic_order": "none"}, "notes_on_the_results": {"notes": ["Part of Sb 5p lies far down, among the s bands, which pull its lower mark down to −12.5 eV, and can pull its centre too, which comes out at −4.72 eV, so neither is given as a value.", "Within 1.5 eV of the Fermi level the density of states, per eV and atom and averaged over about 0.1 eV, is highest (1.41) at −1.40 eV. It stays above half of that from −2.18 to −0.63 eV, which reaches beyond those 1.5 eV. Unaveraged, it is under 0.002, as in a gap or a very light band, from about +0.58 to +1.33 eV."]}, "run_times": {"this_property": ["Our DFT code, r²SCAN+rVV10 single point with density of states, 2 runs (18 atoms, 243 k-points, 1,536-point k-mesh for the density of states): 4.0 to 6.1 min each on 16 vCPUs.", "Of these, the runs added for the analysis of the shells (methods run: r²SCAN+rVV10) used 64 vCPU-minutes.", "Of these, the runs added for the analysis of the Fermi level (methods run: r²SCAN+rVV10) used 98 vCPU-minutes.", "A calculation may also rest on runs that weren't added for it."]}}